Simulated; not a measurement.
{"step": "W(cyclo[CCHCHCHCH])* → W* + cyclo[CCHCHCHCH]*", "face": "W(110)", "about": "Part of a network of reactions for the thermal atomic layer deposition of W on itself. The slab was cut from the crystal at rev-vdW-DF2's lattice (a = 3.172 Å), and is 6.7 Å thick, with its lowest 50% of atoms held. In rev-vdW-DF2's tests of this slab with Cl, CO and an adatom, a finer k-mesh than the energies' moved an energy of adsorption by up to 0.04 eV (2.1%), a wider cell (where the site was the same) by 0.010 eV (0.5%), and more held layers by 0.02 eV (0.8%), where the percentages are of those energies' mean size.", "method": "Plane-wave PAW DFT in our DFT code. rev-vdW-DF2 made the structures and vibrations, from starts that learned potentials proposed, and r²SCAN+rVV10, optB88-vdW and RPBE are single points on those structures. optB88-vdW is close kin to rev-vdW-DF2, so their agreement shows little, and RPBE has no dispersion, so it binds large fragments too weakly. A star marks what is adsorbed. Each fragment is alone in its cell on a clean face, where a film that grows is crowded and rough. Energies are electronic, with no zero-point energy unless they say so. The slab is W64, with its lowest 32 atoms held, in a cell of 1.14 nm² by 25 Å, with a dipole correction. Its k-mesh is 3×3 for structures and 3×3 for energies, which are extrapolated from a Gaussian smearing of 0.2 eV. Each energy had a search for lower electronic states. rev-vdW-DF2's also tested for a magnet, and the other methods have spin only where it found one. Wavenumbers are with the slab held still, so by the reduced mass the stretch of a bond to one of its atoms is too low, by up to about half where that atom is much the lighter. Reactants and products are each at their lowest found, and apart, from runs that aren't among those timed here. Atoms count as bonded within 1.22 times the sum of their covalent radii plus 0.1 Å, and hollows of different stacking aren't told apart.", "search": "The learned potential PET-MAD began 32 scans, and refined the lowest, which it also tried at 24 other places. Another learned potential climbed from 32 copies of the lowest tops. DFT tried 3 of the lowest paths, and a lower one may exist. Moves between sites and conformers are taken to be faster than the step. One calculator jumped between all these structures, which is the likely cause of any warning on its trajectory's energy.", "known_errors": ["Against 15 barriers of small molecules on Ru, Rh, Ir and NiAl, derived from measurements (three are those of functionals that match molecular beams, one of them RPBE), the mean absolute error was 0.41 eV (46% of the mean size) in rev-vdW-DF2, 0.50 (55%) in r²SCAN+rVV10, 0.35 (39%) in optB88-vdW and 0.16 (18%) in RPBE. On average rev-vdW-DF2 put the 7 from the gas 0.56 eV (77%) too low, the 5 splittings on the surface 0.29 eV (31%) too low and the 3 recombinations 0.28 eV (22%) too high. In rev-vdW-DF2, 29 differences between them of over 0.2 eV (0.87 on average) were 58% off, and 86% had the right sign. So rev-vdW-DF2 missed our pass mark (0.2 eV and 25%, with differences under 50% off and 85% right in sign). RPBE met it. Trends between faces are barely tested. No measured case had a halogen, a precursor or a large ligand, or was on Mo or a silicide.", "In all 26 whole reactions that were checked against tabulated enthalpies (of metal halides, carbonyls and RuO₄), all four methods put the way from the gaseous precursor to the film too far uphill, by a mean 1.6 to 1.9 eV a molecule (47% to 57% of the mean size). Their spread doesn't show this error, and how it's shared among the steps is unknown.", "A random 162 steps were searched again on PET-MAD alone, about three times as hard and from another seed. In rev-vdW-DF2 its top was over 0.1 eV lower (about 14% of a typical barrier) in 24, and that much higher in 11. Only 10 of the lower ones were converged saddles that lead to the products, and those were at most 0.5 eV lower.", "As a test of the program alone, VASP made r²SCAN+rVV10 single points on the same structures for 1099 steps of smaller fragments without spin. Its barriers differed from our DFT code's by a mean 0.004 eV (0.6% of their mean size), and by at most 0.03."], "outcome": "On the lowest proposed path DFT found no saddle, and its products relaxed straight back to the reactants. The path may rise further, so the barrier is a lower bound for it. The top is no stationary point: DFT relaxed it with its reacting coordinates held where PET-MAD's path was highest, and with springs on any other bond within the adsorbate that was about to part.", "top_above_the_reactants_eV": {"rev-vdW-DF2": 0.42, "r²SCAN+rVV10": 0.44, "optB88-vdW": 0.44, "RPBE": 0.46, "range": "0.04 eV, 9% of their mean size (0.02 eV without RPBE)"}, "reaction_energy_eV": {"rev-vdW-DF2": 0.05, "r²SCAN+rVV10": -0.05, "optB88-vdW": 0.05, "RPBE": -0.01, "range": "0.10 eV, of values near zero (0.10 eV without RPBE)", "signs": "differ"}, "rates": {"about": "By transition-state theory, at kT/h over the highest in free energy of the top and the two sides, with no tunnelling, diffusion or count of equivalent paths. Where two fragments meet, a constant is per site, and is to be multiplied by both coverages. The adsorbate's atoms vibrate harmonically on a rigid slab, with imaginary modes and those under 50 cm⁻¹ raised to that, which understates the entropy of what is loosely bound.", "°C": [200, 300, 400], "forward": {"rev-vdW-DF2_zero_point_change_to_the_top_eV": -0.03, "rev-vdW-DF2_prefactor_over_the_top_at_300_°C_per_s": "1.4e+12", "log10_rate_constant_per_s": {"rev-vdW-DF2": [8.0, 8.7, 9.2], "r²SCAN+rVV10": [7.8, 8.5, 9.1], "optB88-vdW": [7.8, 8.6, 9.1], "RPBE": [7.5, 8.3, 8.9], "range": [0.5, 0.4, 0.3], "range_without_RPBE": [0.2, 0.2, 0.1]}}, "backward": {"rev-vdW-DF2_zero_point_change_to_the_top_eV": -0.06, "rev-vdW-DF2_prefactor_over_the_top_at_300_°C_per_s": "1.5e+12", "log10_rate_constant_per_s": {"rev-vdW-DF2": [8.8, 9.4, 9.9], "r²SCAN+rVV10": [7.5, 8.3, 8.9], "optB88-vdW": [8.7, 9.3, 9.8], "RPBE": [7.7, 8.5, 9.1], "range": [1.3, 1.1, 1.0], "range_without_RPBE": [1.3, 1.1, 1.0]}}}, "in_rev-vdW-DF2": {"apart": {"W(cyclo[CCHCHCHCH])*": "W to 4 W; C to 1 W (×3); C to 2 W (×2)", "W*": "W to 4 W", "cyclo[CCHCHCHCH]*": "C to 2 W (×3); C to 1 W (×2)"}, "along_the_path": {"before": {"eV_against_the_top_on_the_structures_mesh": -0.11, "parting_W1–C9_Å": 2.46, "bonded": "W to 4 W; C to 3 W; C to 2 W; C to 1 W (×3)"}, "top": {"eV_against_the_top_on_the_structures_mesh": 0.0, "parting_W1–C9_Å": 3.09, "bonded": "W to 4 W; C to 3 W; C to 2 W; C to 1 W (×3)"}}, "at_the_top": {"bonds_to_the_slab_Å": {"W1–W(s)": [2.46, 2.46, 2.69, 2.86], "C2–W(s)": [2.12, 2.36, 2.5], "C3–W(s)": [2.22, 2.43], "C5–W(s)": [2.29], "C7–W(s)": [2.46], "C9–W(s)": [2.22]}, "own_bonds_Å": {"C2–C3": 1.49, "C3–C5": 1.45, "C5–C7": 1.43, "C2–C9": 1.5, "C7–C9": 1.5}, "bader_charge_e": -1.46, "bader_charges_e": {"W1": -0.12, "C2": -0.58, "C3": -0.33, "C5": -0.15, "C7": -0.18, "C9": -0.23}, "work_function_eV": {"clean": 5.02, "with_it": 4.16}, "d_band_centre_of_the_bonded_atoms_when_clean_eV": 0.0, "largest_move_of_a_slab_atom_Å": 0.19, "wavenumbers_cm-1": "38 113 125 146 186 220 271 350 388 534 578 722 749 752 792 849 858 899 939 1011 1013 1021 1147 1161 1278 1316 2654 2849 3049 3098", "structure_Å": "W1 0.00 0.00 1.84; C2 -3.60 2.15 1.63; C3 -4.15 3.52 1.88; H4 -5.23 3.70 2.14; C5 -3.07 4.33 2.42; H6 -3.17 5.33 2.84; C7 -1.89 3.53 2.39; H8 -0.94 3.87 2.81; C9 -2.25 2.08 2.26; H10 -2.09 1.41 3.13; W(s) 1.68 -1.20 0.13; W(s) 0.83 1.41 0.00; W(s) -1.07 -1.23 0.01; W(s) -1.92 1.35 0.19; W(s) -4.71 1.28 0.05; W(s) -2.82 4.03 0.17; W(s) -5.64 4.01 0.02"}}, "notes": ["Another path has a saddle in rev-vdW-DF2, at +0.81 eV from this top."], "doubts": ["Some of these results are doubtful; see the notes after them."], "notes_on_the_results": {"doubts": ["W(cyclo[CCHCHCHCH])* has a ring that lies on the slab, and holds its W by only one carbon, so it's well on the way to splitting."]}, "run_times": ["a search for a fragment's poses with the learned potential PET-MAD (74 atoms): 715 s on 16 vCPUs (Intel Xeon).", "a search for a step's saddles with the learned potential PET-MAD (74 atoms): 887 s on 16 vCPUs (Intel Xeon).", "rev-vdW-DF2 search for a saddle and its ends in our DFT code, with the learned potential PET-MAD choosing the steps, 2 runs (74 atoms): 1,279 to 1,889 s each on 16 vCPUs (AMD EPYC).", "rev-vdW-DF2 relaxation of a slab in our DFT code (64 atoms): 78 s on 16 vCPUs (Intel Xeon).", "rev-vdW-DF2 single point on a slab in our DFT code, with a search for lower electronic states, 3 runs (64 to 74 atoms): 122 to 322 s each on 16 vCPUs (AMD EPYC, Intel Xeon).", "r²SCAN+rVV10 single point on a slab in our DFT code, with a search for lower electronic states, 2 runs (64 to 74 atoms): 151 to 294 s each on 16 vCPUs (AMD EPYC, Intel Xeon).", "optB88-vdW single point on a slab in our DFT code, with a search for lower electronic states, 2 runs (64 to 74 atoms): 45 to 168 s each on 16 vCPUs (AMD EPYC, Intel Xeon).", "RPBE single point on a slab in our DFT code, with a search for lower electronic states, 2 runs (64 to 74 atoms): 29 to 84 s each on 16 vCPUs (AMD EPYC, Intel Xeon).", "searches for saddles and their ends with a learned potential, and not DFT (74 atoms): 20 s on one shared H100.", "rev-vdW-DF2 force constants of an adsorbate by finite differences in our DFT code, 2 runs (74 atoms): 995 to 1,352 s each on 16 vCPUs (AMD EPYC)."]}